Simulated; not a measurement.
{"formula": "Ag5ScF8", "space_group": "C2", "property": "second-order optical susceptibility", "method": {"name": "r²SCAN perturbation theory to third order, for the electrons at low frequency with the ions held", "program": "The DFT code, with our own scripts for the figures over directions", "known_error": "In our tests on CdTe, ZnGeP₂, GaAs and ZnO, whose gaps in r²SCAN are under 1.5 eV, the largest entries were 1.2, 1.2, 1.35 and 3.2 times those measured with infrared light (ZnO's by Zu et al., arXiv:2304.14532), and a smaller entry was far rougher."}, "notes": ["The response has local fields but no excitons, and keeps r²SCAN's own gap, which is about 1.4 eV on its k-mesh, though a mesh can miss the band edges.", "d is half of χ⁽²⁾, in Voigt's notation with x along a, y along b and z normal to both. Symmetry, and Kleinman's at low frequency, gives the entries that aren't listed, and all change sign in the inverted crystal.", "A powder's d is Kurtz and Perry's root mean square over orientations, which ignores phase matching. The largest d is a size, without its sign.", "Miller's ratio is the powder's d over the cube of the mean linear susceptibility.", "The remaining notes are on the crystal's structure and ground state.", "r²SCAN puts Cu's and Ag's filled d levels too high, so such a compound's gap is typically 1 to 2 eV too narrow, and can close."], "caution": "Some of these results are doubtful; see the notes after them.", "values": {"powder_d_pm_per_V": 3.42, "largest_d_with_pump_and_harmonic_polarised_alike_pm_per_V": 5.61, "light_polarised_for_that_d": "at θ = 83° from z and φ = 139° from x", "d_pm_per_V": {"d16": -4.25, "d22": -2.58, "d23": -1.03, "d14": 0.56}, "refractive_indices_for_light_polarised": {"along b": 1.758, "at θ = 1° from z and φ = 0° from x": 1.767, "along a": 1.826}, "miller_ratio_pm_per_V": 0.329}, "structure": {"cell": {"a": 9.285, "b": 7.385, "c": 7.308, "beta": 125.32}, "sites": [["Ag", "2a", 0, 0, 0], ["Ag", "4c", 0.1649, 0.2396, 0.5366], ["Ag", "4c", 0.1527, 0.4824, 0.9844], ["Sc", "2b", 0, 0.7411, 0.5], ["F", "4c", 0.0013, 0.7457, 0.2223], ["F", "4c", 0.0999, 0.1983, 0.8356], ["F", "4c", 0.1863, 0.5468, 0.6514], ["F", "4c", 0.1976, 0.9225, 0.6272]], "relaxed_in": "r²SCAN", "starting_structure": "a calculated one from the Alexandria database"}, "ground_state": {"method": "r²SCAN", "program": "dft", "energy_above_hull_meV_per_atom": 29, "magnetic_order": "none"}, "notes_on_the_results": {"notes": ["A polar vibration, at 13 cm⁻¹, is too near zero to tell whether the crystal would distort.", "The remaining notes are on the crystal's structure and ground state.", "Another structure of this formula, one built by analogy with a form of TlAg₅F₈, in space group I-4, lies 13 meV per atom below the crystal."]}, "run_times": {"this_property": ["r²SCAN DFPT Raman tensors and χ⁽²⁾ with their ground state (14 atoms, 4×4×4 k-mesh, 100-point k-mesh for the density and further k-points of its own for the field's response): 3.6 min on 16 vCPUs (AMD EPYC)."]}}